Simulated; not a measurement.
{"film": "amorphous InGaZnO₄ of low density (5.53 g/cm³)", "defect": "one added H", "method": "Plane-wave PAW DFT in VASP 6.6.1, with the potentials In_d, Ga_d_GW, Zn, O and H, at 450 eV, in a periodic amorphous cell of about 72 metal atoms, made self-consistent at the one k-point (¼, ¼, ¼). Each run begins with a rough one in PBEsol, which in a charged cell gives a BRMIX warning, as it starts from neutral atoms. Every run is a single point at a structure that r²SCAN relaxed in our DFT code, in a cell that a learned potential had quenched. A defect's structure is a minimum from a search about one site. It needn't be the lowest there, nor its charge the stable one. The cell has one defect for about 100 O, and a uniform background cancels any charge. Its O are matched to the perfect film's by the least movement, which also names any vacant site, and a distance from the defect is from the nearest of that site and its H. r²SCAN and LAK are meta-GGAs, and HSE06 is a screened hybrid. A shift is a core electron's binding energy, as XPS sees it, less its element's mean in the perfect cell. An initial-state shift has no hole, and is that of the depth of r²SCAN's 1s level, for the metals too. A shift with the hole comes from the cost in total energy of taking an electron from one atom's O 1s, In 3d, Ga 2p or Zn 2p shell and out of the cell, while the valence electrons relax, without spin, and the atoms and the other core electrons are held. That cost less the 1s level's depth is set against its mean over eight O, or two atoms of that metal, drawn at random from the perfect cell, and the difference is added to the initial-state shift. A defect's cell is aligned with the perfect one on the levels of the half of the atoms that lie furthest from the defect. The atoms described are any hydroxyl's O, the nearest metal to any H on metal and, where electrons are trapped, the nearby metal or pair of metals whose spheres gain most s electrons in r²SCAN. Beside an H, those must also match the metals that hold the electrons in our DFT code. If that leaves no O or no metal, the most changed one is added, which is that within 4 Å whose 1s level the defect moves most, up or down. In, Ga and Zn count as bonded to O within 2.65, 2.35 and 2.5 Å, and to H within 2.45, 2.2 and 2.25, and H to O within 1.3.", "film's_making": "The film is modelled by 8 cubic, periodic and stoichiometric cells of 168 atoms, with no surface and no hydrogen of their own. A learned potential cooled each from a melt, at 10 K/ps from 1,900 to 700 K, in a swollen box that it then released, which left it less dense, with wider voids. r²SCAN relaxed the cells to zero pressure, though a cube keeps a shear stress of about 1 GPa, and aged them: it put a vacancy (neutral, and +2) or a proton at each O, or a hydride beside each metal atom, relaxed, undid that and relaxed again, and kept any form that was over 0.04 eV lower with no O–O or metal–metal bond. A wider search can still find lower ones. A sputtered or ALD film isn't made so, and its structure may differ.", "known_errors": "An initial-state shift can have the wrong sign beside a defect: in our first 450 or so defects, r²SCAN's hole added 0.4 to 1.0 eV at a hydroxyl, and took 0.3 to 1.0 eV from a metal with trapped electrons, 0.2 ± 0.1 from a hydride's metal and 0.1 ± 0.2 from an O beside a vacancy. Beside a charged defect that was alone, with no free carriers, the shifts would be roughly 0.2 eV higher for each positive charge and lower for each negative one, which can be 100% of them, and that isn't added. The few drawn atoms leave the zero of the shifts with a hole unsure by about 0.04 eV, or 8% of a shift of 0.5 eV. In five defects' cells, a cutoff of 600 eV or four k-points moved r²SCAN's shifts by at most 0.01 eV, or 2% of their mean size. Between gases, such shifts were within about 5% of those of PySCF with all electrons, though each metal had only two or three gases. No larger cell was tried, and no second code has repeated a film.", "lab_check": "Against hydroxyls' measured O 1s shifts in eight crystalline hydroxides and oxyhydroxides, r²SCAN's were 14% (0.16 eV) off on average, mostly too small, which passes our bar of 25%. LAK's and HSE06's were 12% off. In amorphous InGaZnO₄, ZnGa₂O₄ and ZnAl₂O₄, seven separations of O 1s from a metal's line, less the same in that metal's own oxide, were 92% (0.23 eV) off in r²SCAN, which misses that bar, though the sources themselves scatter by 0.1 to 0.3 eV. The shifts of metal–metal bonds in GaSe and InSe had the right sign and were 33% too small, but are too few for a test. No shift at a vacancy or a hydride was checked.", "series": "XPS shifts: added H atoms in amorphous InGaZnO₄ of low density (5.53 g/cm³)", "cell": {"name": "cell 1, site 110", "atoms_with_no_defect": "In24 Ga24 Zn24 O96", "side_Å": 13.11, "film's_density_g/cm³": 5.53}, "charge": "+1", "hydrogen_is": "a hydroxyl", "atoms_within_4_Å_of_the_defect_or_described_below,_by_their_numbers_in_this_cell,_xyz_in_Å": "H 168: 0.00 0.00 0.00; O 89: -0.72 0.49 -0.43; Zn 49: -1.17 -0.89 -1.75; O 110: 1.50 -1.73 -0.09; Ga 30: -0.43 2.37 -0.20; O 144: -1.21 -2.29 -0.19; O 153: 0.89 2.32 1.05; O 121: -1.20 0.16 2.42; Zn 48: -1.46 -1.72 1.66; Zn 64: -2.58 0.82 1.04; O 130: 0.52 -0.93 -2.76; Zn 71: 0.57 0.78 2.90; Ga 46: 1.84 -1.81 -1.87; O 107: 2.44 0.17 2.20; Zn 53: 0.38 -3.35 0.17; Ga 42: 2.70 1.73 1.26; O 114: -2.10 2.68 0.51; Zn 70: 2.76 -1.64 1.32; O 154: -0.44 3.08 -1.85; O 75: 3.65 1.55 -0.28", "atoms": [{"line": "O 1s of atom 89", "is": "a hydroxyl's O", "neighbours_(and_how_many_O_each_metal_has)": "Ga at 1.92 Å (4 O), Zn at 1.96 Å (4 O), Zn at 2.39 Å (5 O); H at 0.974 Å", "from_the_defect_Å": 0.97, "in_the_perfect_film": "Ga at 1.84 Å (4 O), Zn at 1.89 Å (4 O), Zn at 1.96 Å (4 O)", "moved_from_there_Å": 0.53, "initial-state_shift_in_r²SCAN_eV": 1.12, "of_which_the_change_from_the_perfect_film_eV": 1.48, "shift_with_the_hole_eV": {"r²SCAN": 2.08, "LAK": 2.21, "HSE06": 2.1}}, {"line": "Zn 2p of atom 49", "is": "the most changed metal within 4 Å", "neighbours": "O at 1.93, 1.96, 1.97 and 2.09 Å; nearest metal In at 3.00 Å", "from_the_defect_Å": 2.29, "in_the_perfect_film": "O at 1.89, 1.97, 2.00 and 2.03 Å; nearest metal In at 3.00 Å", "moved_from_there_Å": 0.22, "initial-state_shift_in_r²SCAN_eV": 0.32, "of_which_the_change_from_the_perfect_film_eV": 0.53, "shift_with_the_hole_eV": {"r²SCAN": 0.44, "LAK": 0.45, "HSE06": 0.47}}], "other_atoms_within_4_Å": {"columns": "the atom (and its neighbours), its distance from the defect in Å, its initial-state shift in r²SCAN, and the change in that from the perfect film, in eV", "rows": ["O 110 (GaZn2) 2.29 -0.04 0.25", "Ga 30 (4 O) 2.42 0.26 0.41", "O 144 (InZn3) 2.60 -0.16 0.24", "O 153 (InGa2Zn) 2.70 0.43 0.08", "O 121 (InZn3, was In2Zn2) 2.71 0.05 0.24", "Zn 48 (4 O) 2.81 0.12 0.17", "Zn 64 (5 O, was 4 O) 2.90 0.04 0.19", "O 130 (Ga2Zn) 2.96 0.41 0.03", "Zn 71 (5 O) 3.06 0.22 0.11", "Ga 46 (4 O) 3.19 0.12 0.11", "O 107 (InGaZn2) 3.29 0.49 -0.02", "Zn 53 (4 O) 3.37 0.12 0.33", "Ga 42 (4 O) 3.44 0.07 0.05", "O 114 (In2GaZn) 3.44 0.13 0.32", "Zn 70 (4 O) 3.47 0.35 0.07", "O 154 (InGa2) 3.62 0.17 0.17", "O 75 (InGaZn2) 3.98 0.61 0.04"]}, "initial-state_shifts_in_r²SCAN_of_the_cell's_95_O_other_than_a_hydroxyl's": {"mean_change_from_the_perfect_film_of_the_9_within_4_Å_eV": 0.15, "greatest_eV": {"here": 1.2, "at_the_same_sites_in_the_perfect_film": 1.17}, "number_over_+0.8_eV": {"here": 2, "at_the_same_sites_in_the_perfect_film": 2}}, "rough_addition_to_the_shifts_beside_the_defect_if_it_were_alone,_with_no_background_or_free_carriers,_as_a_point_charge_in_the_film's_calculated_static_permittivity_eV": 0.23, "mean_seconds_for_one_hole_on_16_vCPUs,_with_the_last_two_starting_from_r²SCAN's_orbitals": {"the start in PBEsol": 285, "r²SCAN": 446, "LAK": 546, "HSE06": 3312}, "run_times": ["r²SCAN ground state, with core levels and field gradients, in VASP, 2 runs (168 to 169 atoms): 727 to 1,008 s each on 16 vCPUs (AMD EPYC).", "single points with a core hole in r²SCAN, then LAK, then HSE06, in VASP, 2 runs (169 atoms): 4,575 to 4,606 s each on 16 vCPUs (AMD EPYC).", "LAK ground state, with core levels and field gradients, in VASP (169 atoms): 757 s on 16 vCPUs (Intel Xeon).", "HSE06 ground state, with core levels and field gradients, in VASP (169 atoms): 2,052 s on 16 vCPUs (Intel Xeon)."]}